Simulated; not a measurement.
{"formula": "CaTiIr", "space_group": "P4/nmm", "property": "Mössbauer parameters", "of": {"nucleus": "193Ir"}, "method": {"name": "r²SCAN", "program": "our DFT code", "known_error": "In our tests its isomer shifts missed 7 measured ones by 0.12 mm/s on average, of a range of 2.5, but none was in an alloy."}, "notes": ["The parameters are for atoms at rest. They are calculated with harder PAW data than usual. Velocities are for the γ ray of 73 keV. The splitting has the sign of eQVzz, for the ground level's tabulated quadrupole moment Q of +751 mb (Stone, IAEA, INDC(NDS)-0833, 2021).", "The hyperfine field rests on the calculated magnetic order, leaves out its orbital and dipolar parts, which can be as large, and isn't given as a value. It has hardly been tested at this nucleus, and may be several times off.", "The isomer shift is against Ir metal, from the density at the nucleus by a straight line that is fitted to the measured shifts of 7 sites. So few sites make the known error itself unsure, and five of them are complex ions, which we calculated in salts of our own choice. We have compared this nucleus's splitting with measurement in only one oxide, where they agreed.", "Spin–orbit coupling is left out, which can move the gradients at and beside Ir. In our tests it moved some heavy elements' by next to nothing, and Bi's in Bi₂Se₃ by over half.", "In our repeats, our DFT code's and VASP's largest splittings of this nucleus differed by over a quarter in 8 of 34 crystals."], "caution": "Some of these results are doubtful; see the notes after them.", "structure": {"origin_choice": 2, "cell": {"a": 4.28, "c": 7.248}, "sites": [["Ca", "2c", 0.25, 0.25, 0.3547], ["Ti", "2a", 0.75, 0.25, 0], ["Ir", "2c", 0.25, 0.25, 0.8161]], "relaxed_in": "r²SCAN", "starting_structure": "a calculated one from the Alexandria database"}, "values": {"sites": {"Ir": {"isomer_shift_mm_per_s": 2.86, "contact_hyperfine_field_T": null}}}, "ground_state": {"method": "r²SCAN", "program": "our DFT code", "energy_above_hull_meV_per_atom": 24, "magnetic_order": "ferromagnetic", "kind_of_order_is_decided_in_this_method": false}, "notes_on_the_results": {"notes": ["The run for the nuclei lost most of the crystal's weak moments, so its values aren't those of the magnetic state.", "At Ir the calculation gives a contact hyperfine field of −0.4 T, counted as positive along the crystal's net spin moment.", "By Löwdin's projections, Ir's d orbitals hold 8.14 electrons, and dxy + dx²−y² − (dxz + dyz)/2 − dz² is −0.07, with z along the axis of Vzz. These counts move charge from anions to cations, so they compare only between sites with like neighbours, and to about 0.03 electron. A positive imbalance makes Vzz more positive, but uneven p orbitals, which aren't counted, often outweigh it.", "The remaining notes are on the crystal's structure and ground state.", "The magnetic order is undecided, since the lowest states are too close to rank with confidence. DFT often gives a metal weak moments that the real one lacks, so this one's may not be real."]}, "run_times": {"this_property": ["Our DFT code, r²SCAN single point with electric field gradients, 2 runs (6 atoms, spin-polarised, 800 eV cutoff): 2.4 min (1,440 k-points) and 3.8 min (3,072 k-points) on 16 vCPUs (AMD EPYC).", "Our DFT code, r²SCAN single point (6 atoms, 640 k-points, spin-polarised): 82 s on 4 vCPUs (AMD EPYC).", "Together these used 1.7 vCPU-hours."]}}